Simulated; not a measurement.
{"formula": "Ti3NS3", "space_group": "P2_1/m", "property": "electric field gradients and quadrupole couplings", "method": {"name": "r²SCAN", "program": "dft", "known_error": "In our tests on 74 crystals, 83 quadrupole couplings of various elements lay typically 10% from the measured ones, and within 25% four times in five, though small ones can be far off."}, "notes": ["The gradients are for atoms at rest. Vzz is the tensor's principal value of largest size. A coupling is the size of eQVzz/h, for the isotope's tabulated quadrupole moment Q (Stone, IAEA, INDC(NDS)-0833, 2021). A site's number counts its element's sites in the structure's order."], "caution": "Some of these results are doubtful; see the notes after them.", "structure": {"cell": {"a": 6.766, "b": 3.298, "c": 9.441, "beta": 90.76}, "sites": [["Ti", "2e", 0.0936, 0.25, 0.3909], ["Ti", "2e", 0.1195, 0.25, 0.8402], ["Ti", "2e", 0.6827, 0.25, 0.3784], ["N", "2e", 0.1181, 0.25, 0.6194], ["S", "2e", 0.1322, 0.25, 0.1287], ["S", "2e", 0.6249, 0.25, 0.6257], ["S", "2e", 0.6303, 0.25, 0.1311]], "relaxed_in": "r²SCAN", "starting_structure": "a calculated one from the Alexandria database"}, "values": {"sites": {"Ti1": {"Vzz_1e21_V_per_m2": -0.96, "asymmetry": 0.13, "isotope": "49Ti", "quadrupole_coupling_size_MHz": 5.75, "highest_NQR_line_MHz": 1.23}, "Ti2": {"Vzz_1e21_V_per_m2": 4.31, "asymmetry": 0.17, "isotope": "49Ti", "quadrupole_coupling_size_MHz": 25.7, "highest_NQR_line_MHz": 5.5}, "Ti3": {"Vzz_1e21_V_per_m2": -4.96, "asymmetry": 0.03, "isotope": "49Ti", "quadrupole_coupling_size_MHz": 29.6, "highest_NQR_line_MHz": 6.35}, "N": {"Vzz_1e21_V_per_m2": -0.36, "asymmetry": 0.97, "Vzz_axis": "at 27° to its shortest bond (to Ti)", "isotope": "14N", "quadrupole_coupling_size_MHz": 0.176, "highest_NQR_line_MHz": 0.174}, "S1": {"Vzz_1e21_V_per_m2": 4.56, "asymmetry": 0.19, "isotope": "33S", "quadrupole_coupling_size_MHz": 7.66, "highest_NQR_line_MHz": 3.85}, "S2": {"Vzz_1e21_V_per_m2": -4.9, "asymmetry": 0.61, "isotope": "33S", "quadrupole_coupling_size_MHz": 8.22, "highest_NQR_line_MHz": 4.35}, "S3": {"Vzz_1e21_V_per_m2": -1.03, "asymmetry": 0.58, "isotope": "33S", "quadrupole_coupling_size_MHz": 1.72, "highest_NQR_line_MHz": 0.908}}}, "ground_state": {"method": "r²SCAN", "program": "dft", "energy_above_hull_meV_per_atom": 94, "magnetic_order": "none"}, "notes_on_the_results": {"notes": ["By Löwdin's projections, N's p orbital along the axis of Vzz holds 1.43 electrons, and the two across it 1.42 each on average. These counts move charge from anions to cations, so they compare only between sites with like neighbours, and to about 0.03 electron. In our tests an imbalance of under 0.2 electron followed the gradient poorly.", "At Ti1, Ti2, Ti3, S1, S2 and S3, a coarser mesh of k-points may change the gradient by up to a quarter, or by 0.04 × 10²¹ V/m² where it is small.", "Where the asymmetry is near 1, Vzz's sign and axis say little."]}, "run_times": {"this_property": ["r²SCAN single point with electric field gradients, 2 runs (14 atoms): 12 s (432 k-points) and 20 s (880 k-points) on 16 vCPUs (AMD EPYC).", "r²SCAN single point (14 atoms, 432 k-points): 17 s on 16 vCPUs (AMD EPYC).", "Together these used 13 vCPU-minutes."]}}